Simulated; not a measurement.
{"formula": "Cu(SO4)2", "space_group": "C2/m", "property": "band gap", "method": {"name": "HSE06, without phonons or spin–orbit coupling", "program": "dft", "known_error": "In our tests on nine magnetic oxides of copper, HSE06's gap was always wider than the measured one, by 1.4 eV on average."}, "notes": ["Whether the gap is direct is judged in the zone of the magnetic cell, which is twice as large as the crystal's primitive cell and folds its bands.", "HSE06 can hold up moments and open a false gap in a compound of more than divalent copper that is really a metal.", "The remaining notes are on the crystal's structure and ground state.", "r²SCAN+rVV10 can choose the wrong magnetic order, or give one to a crystal that really has none."], "caution": "The crystal's structure or ground state is in some doubt; see the notes after the results.", "structure": {"cell": {"a": 8.989, "b": 6.781, "c": 4.572, "beta": 83.58}, "sites": [["Cu", "2a", 0, 0, 0], ["S", "4i", 0.2032, 0, 0.3376], ["O", "4i", 0.18, 0, 0.6614], ["O", "4i", 0.3598, 0, 0.2407], ["O", "8j", 0.1161, 0.1678, 0.212]], "relaxed_in": "r²SCAN+rVV10", "starting_structure": "a calculated one from the Alexandria database"}, "values": {"band_gap_eV": 0.7, "gap_type": "direct", "least_direct_gap_eV": 0.7, "sizes_of_the_largest_moments_within_atomic_spheres_μB": {"Cu": 0.38, "O": 0.15}}, "ground_state": {"method": "r²SCAN+rVV10", "program": "dft", "energy_above_hull_meV_per_atom": 146, "band_gap_eV": 0.4, "magnetic_order": "antiferromagnetic", "kind_of_order_is_decided_in_this_method": false}, "notes_on_the_results": {"notes": ["The remaining notes are on the crystal's structure and ground state.", "The crystal's relaxation moved far from the starting structure.", "The magnetic order is undecided, since the lowest states are too close to rank with confidence.", "The gap depends on the order: in r²SCAN+rVV10 and on the same k-points, another state, with a net moment of 1.0 μB per formula unit, has a gap that is 0.07 eV narrower."]}, "run_times": {"this_property": ["HSE06 single point with band energies (22 atoms, 30 k-points, bands at 9 k-points, spin-polarised): 31 s on 16 vCPUs (AMD EPYC).", "PBEsol+U single point (22 atoms, 18 k-points, spin-polarised): 9 s on 4 vCPUs (AMD EPYC).", "HSE06 single point (22 atoms, 30 k-points, spin-polarised): 27 s on 16 vCPUs (AMD EPYC).", "Together these used 16 vCPU-minutes."]}}